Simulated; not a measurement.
{"formula": "GaMo4S8", "space_group": "F-43m", "property": "Raman spectrum", "method": {"name": "harmonic modes at Γ, from force constants by displacements in r²SCAN", "program": "The DFT code, with our own scripts for the modes and their symmetries", "known_error": "In our tests on 11 magnets with a gap, ten of them with a U, half of 62 measured Raman lines were met within 1.2%, and nine in ten within 3.8%."}, "notes": ["Only a few kinds of bond are examined in naming a mode's motion, so it may also stretch others.", "The lines' areas aren't calculated.", "The magnetic order has less symmetry than the atoms, and the modes are averaged over its domains, so any splitting that it causes is left out.", "Scattering by magnons is left out.", "The remaining notes are on the crystal's structure and ground state.", "r²SCAN can choose the wrong magnetic order, or give one to a crystal that really has none."], "caution": "Some of these results are doubtful; see the notes after them.", "structure": {"cell": {"a": 9.79}, "sites": [["Ga", "4a", 0, 0, 0], ["Mo", "16e", 0.3984, 0.3984, 0.3984], ["S", "16e", 0.135, 0.135, 0.135], ["S", "16e", 0.6331, 0.6331, 0.6331]], "relaxed_in": "r²SCAN", "starting_structure": "a measured one from the Crystallography Open Database"}, "values": {"lines_allowed_by_symmetry": 12, "strongest_line_cm-1": null, "strongest_line_percent_of_area": null, "strongest_line_efficiency_1e-9_per_cm_per_sr": null, "total_efficiency_1e-9_per_cm_per_sr": null, "lines": [{"frequency_cm-1": 140, "symmetry": "T2", "kinetic_energy_and_motion": "Ga 51%, Mo 29%, S 20%"}, {"frequency_cm-1": 175, "symmetry": "T2", "kinetic_energy_and_motion": "Mo 57%, S 29%"}, {"frequency_cm-1": 181, "symmetry": "E", "kinetic_energy_and_motion": "Mo 70%, S 30%"}, {"frequency_cm-1": 273, "symmetry": "E", "kinetic_energy_and_motion": "S 99%; stretches Mo–S"}, {"frequency_cm-1": 291, "symmetry": "A1", "kinetic_energy_and_motion": "Mo 94%"}, {"frequency_cm-1": 293, "symmetry": "T2", "kinetic_energy_and_motion": "S 76%, Mo 19%; stretches Mo–S"}, {"frequency_cm-1": 328, "symmetry": "T2", "kinetic_energy_and_motion": "S 83%"}, {"frequency_cm-1": 354, "symmetry": "E", "kinetic_energy_and_motion": "S 71%, Mo 29%; stretches Mo–S"}, {"frequency_cm-1": 360, "symmetry": "T2", "kinetic_energy_and_motion": "S 82%, Ga 17%; stretches Ga–S"}, {"frequency_cm-1": 386, "symmetry": "A1", "kinetic_energy_and_motion": "S 100%; stretches Ga–S and Mo–S"}, {"frequency_cm-1": 454, "symmetry": "A1", "kinetic_energy_and_motion": "S 94%; stretches Mo–S"}, {"frequency_cm-1": 467, "symmetry": "T2", "kinetic_energy_and_motion": "S 74%, Mo 26%; stretches Mo–S"}], "optical_modes_by_where_symmetry_allows_them": {"Raman": "3A1 + 3E", "Raman and infrared": "6T2", "neither Raman nor infrared": "3T1"}}, "ground_state": {"method": "r²SCAN", "program": "dft", "energy_above_hull_meV_per_atom": 0, "magnetic_order": "ferromagnetic", "kind_of_order_is_decided_in_this_method": false}, "notes_on_the_results": {"notes": ["In frozen waves, with the same functional and other k-points, the mode nearest to the one at 175 cm⁻¹ lies at 199, so that frequency is doubtful.", "In frozen waves, with the same functional and other k-points, the mode nearest to the one at 181 cm⁻¹ lies at 199, so that frequency is doubtful.", "No program here can calculate the response to a field of this crystal in r²SCAN.", "Its harmonic spectrum, by frozen waves, has a mode of 146i cm⁻¹ at X, so the crystal may distort at 0 K, and all of this is for the undistorted structure.", "The remaining notes are on the crystal's structure and ground state.", "The magnetic order is undecided, since the lowest states are too close to rank with confidence.", "A distortion to a lower symmetry strains the crystal by up to 0.8% and shifts atoms by up to 0.04 Å, which is averaged out in the structure that is given.", "In r²SCAN, a gap as narrow as this crystal's is often half the real one, or less."]}, "run_times": {"this_property": ["r²SCAN finite-difference Γ-point phonons with their ground state (13 atoms, 192 k-points, spin-polarised): 9.5 min on 16 vCPUs (AMD EPYC)."]}}